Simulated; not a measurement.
{"formula": "CaBe13", "space_group": "Fm-3c", "property": "electric field gradients and quadrupole couplings", "method": {"name": "r²SCAN", "program": "dft", "known_error": "In our tests on 74 crystals, 83 quadrupole couplings of various elements lay typically 10% from the measured ones, and within 25% four times in five, though small ones can be far off."}, "notes": ["The gradients are for atoms at rest. Vzz is the tensor's principal value of largest size. A coupling is the size of eQVzz/h, for the isotope's tabulated quadrupole moment Q (Stone, IAEA, INDC(NDS)-0833, 2021). A site's number counts its element's sites in the structure's order."], "caution": "Some of these results are doubtful; see the notes after them.", "values": {"sites": {"Ca": {"Vzz_1e21_V_per_m2": 0.0}, "Be1": {"Vzz_1e21_V_per_m2": 0.0}, "Be2": {"Vzz_1e21_V_per_m2": 0.18, "asymmetry": 0.81, "Vzz_axis": "at 40° to its shortest bond (to Be)", "isotope": "9Be", "quadrupole_coupling_size_MHz": 0.237, "highest_NQR_line_MHz": 0.131}}}, "structure": {"cell": {"a": 10.247}, "sites": [["Ca", "8a", 0.25, 0.25, 0.25], ["Be", "8b", 0, 0, 0], ["Be", "96i", 0, 0.1119, 0.1766]], "relaxed_in": "r²SCAN", "starting_structure": "a calculated one from the Materials Project"}, "ground_state": {"method": "r²SCAN", "program": "dft", "energy_above_hull_meV_per_atom": 0, "magnetic_order": "none"}, "notes_on_the_results": {"notes": ["Where the asymmetry is near 1, Vzz's sign and axis say little."]}, "run_times": {"this_property": ["r²SCAN single point with electric field gradients, 2 runs (28 atoms): 7 s (6×6×6 k-mesh) and 8 s (7×7×7 k-mesh) on 4 vCPUs (AMD EPYC)."]}}